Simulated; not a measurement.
{"formula": "HfTe4Cl6", "space_group": "P-1", "property": "band gap", "method": {"name": "HSE06, without phonons or spin–orbit coupling, but for the values that name the coupling", "program": "dft", "known_error": ""}, "notes": ["The change that spin–orbit coupling makes to the gap is from HSE06 made self-consistent with it.", "Coordinates of k are in the reciprocal axes of the conventional cell."], "values": {"band_gap_eV": 1.43, "gap_type": "direct", "valence_top_at": "zone-boundary point k = (0.5, 0, 0)", "conduction_bottom_at": "zone-boundary point k = (0.5, 0, 0)", "least_direct_gap_eV": 1.43, "band_gap_with_spin_orbit_eV": 1.49, "least_direct_gap_with_spin_orbit_eV": 1.49}, "structure": {"cell": {"a": 6.672, "b": 6.707, "c": 8.035, "alpha": 73.62, "beta": 76.56, "gamma": 85.37}, "sites": [["Hf", "1a", 0, 0, 0], ["Te", "2i", 0.2731, 0.681, 0.451], ["Te", "2i", 0.4894, 0.5849, 0.7092], ["Cl", "2i", 0.122, 0.641, 0.1111], ["Cl", "2i", 0.211, 0.0178, 0.7001], ["Cl", "2i", 0.2814, 0.1317, 0.0803]], "relaxed_in": "r²SCAN+rVV10", "starting_structure": "a measured one from the Crystallography Open Database"}, "ground_state": {"method": "r²SCAN+rVV10", "program": "dft", "energy_above_hull_meV_per_atom": 6, "band_gap_eV": 1.08, "band_gap_with_spin_orbit_eV": 1.12, "magnetic_order": "none"}, "run_times": {"this_property": ["HSE06 single point with band energies (11 atoms, 48 k-points, bands at 7 k-points): 24 s on 32 vCPUs (Intel Xeon).", "HSE06 single point with band energies (11 atoms, 18 k-points, bands at 1 k-point): 12 s on 16 vCPUs (Intel Xeon).", "HSE06+SOC single point with band energies (11 atoms, 18 k-points, bands at 1 k-point): 47 s on 32 vCPUs (Intel Xeon).", "Together these used 41 vCPU-minutes."]}}